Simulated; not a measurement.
{"formula": "C24H36F3NO2", "space_group": "P1", "property": "Bader charges", "method": {"name": "r²SCAN+rVV10, with Bader's analysis of the density", "program": "our DFT code", "known_error": "In our tests on over 100 crystals, our DFT code's and VASP's mean charges of an element differed by 0.01 e in the median, and by about 0.3 e at most, in perchlorates, where our DFT code's match a calculation with all the electrons."}, "notes": ["Sites are numbered by element in the order of the structure's list, and are given only where an element's atoms differ by 0.05 e or more.", "A Bader charge is not an oxidation state: in a salt it's usually smaller, and in an alloy it also counts how the atoms share the space.", "Our own script averages the atoms' charges, and gives any maximum of the density on a bond between two like atoms of a non-metal or metalloid to those atoms.", "The remaining notes are on the crystal's structure and ground state.", "In a crystal of molecules, the gap in r²SCAN+rVV10 was typically 35 to 45% narrower than by G₀W₀ in our tests."], "values": {"mean_charges_e": {"C": 0.18, "H": 0.03, "O": -1.12, "N": -1.06, "F": -0.69}, "charges_of_unlike_sites_e": {"C1": -0.05, "C2": -0.05, "C3": -0.04, "C4": 0.35, "C5": 0.01, "C6": -0.02, "C7": 0.33, "C8": 0.02, "C9": 0.02, "C10": 0.04, "C11": 0.02, "C12": 0.48, "C13": 0.85, "C14": 0.07, "C15": -0.01, "C16": 0.01, "C17": 0.02, "C18": -0.02, "C19": 0.57, "C20": 1.83, "C21": -0.04, "C22": -0.04, "C23": -0.04, "C24": -0.02, "H1": 0.01, "H2": 0.06, "H3": 0.03, "H4": 0.01, "H5": 0.02, "H6": 0.02, "H7": -0.01, "H8": -0.01, "H9": 0.02, "H10": -0.01, "H11": 0.0, "H12": -0.01, "H13": 0.0, "H14": 0.07, "H15": 0.01, "H16": 0.04, "H17": 0.0, "H18": 0.04, "H19": -0.01, "H20": 0.03, "H21": 0.0, "H22": 0.0, "H23": -0.02, "H24": 0.0, "H25": 0.0, "H26": 0.0, "H27": 0.03, "H28": 0.59, "H29": 0.0, "H30": -0.01, "H31": 0.04, "H32": 0.07, "H33": 0.05, "H34": 0.01, "H35": 0.01, "H36": 0.02}, "mean_basin_volumes_Å3": {"C": 8.3, "H": 6.6, "O": 14.0, "N": 9.8, "F": 14.9}}, "structure": {"cell": {"a": 8.023, "b": 8.79, "c": 9.253, "alpha": 69.87, "beta": 73.8, "gamma": 62.84}, "sites": [["C", "1a", 0, 0, 0], ["C", "1a", 0.0026, 0.1772, 0.1464], ["C", "1a", 0.0646, 0.1174, 0.0113], ["C", "1a", 0.1632, 0.2491, 0.6126], ["C", "1a", 0.1774, 0.5338, 0.4], ["C", "1a", 0.1917, 0.1601, 0.4862], ["C", "1a", 0.2067, 0.1768, 0.8883], ["C", "1a", 0.2422, 0.395, 0.5504], ["C", "1a", 0.2495, 0.6786, 0.3637], ["C", "1a", 0.3532, 0.5504, 0.9191], ["C", "1a", 0.4451, 0.6782, 0.8154], ["C", "1a", 0.4588, 0.3153, 0.5242], ["C", "1a", 0.4642, 0.0459, 0.6979], ["C", "1a", 0.4649, 0.6048, 0.3492], ["C", "1a", 0.4934, 0.3737, 1.0008], ["C", "1a", 0.5004, 0.7562, 0.9096], ["C", "1a", 0.5348, 0.4543, 0.4911], ["C", "1a", 0.5341, 0.7474, 0.3269], ["C", "1a", 0.5875, 0.8904, 0.8172], ["C", "1a", 0.7869, 0.7983, 0.7311], ["C", "1a", 0.8149, 0.004, 0.2547], ["C", "1a", 0.8757, 0.9438, 0.121], ["C", "1a", 0.8799, 0.1202, 0.2678], ["C", "1a", 0.9506, 0.3265, 0.6682], ["H", "1a", 0.0232, 0.5926, 0.4091], ["H", "1a", 0.049, 0.952, 0.896], ["H", "1a", 0.0536, 0.268, 0.1562], ["H", "1a", 0.0917, 0.251, 0.4045], ["H", "1a", 0.1528, 0.3211, 0.8614], ["H", "1a", 0.1618, 0.0416, 0.5382], ["H", "1a", 0.1859, 0.7478, 0.457], ["H", "1a", 0.1962, 0.4658, 0.6413], ["H", "1a", 0.2028, 0.7779, 0.2568], ["H", "1a", 0.2326, 0.4705, 0.3032], ["H", "1a", 0.2399, 0.6139, 1.0046], ["H", "1a", 0.2842, 0.5269, 0.8471], ["H", "1a", 0.3326, 0.1241, 0.4179], ["H", "1a", 0.3327, 0.1289, 0.9414], ["H", "1a", 0.3461, 0.7862, 0.7388], ["H", "1a", 0.3744, 0.824, 0.9838], ["H", "1a", 0.4246, 0.2839, 0.0712], ["H", "1a", 0.4902, -0.0015, 0.5954], ["H", "1a", 0.4775, 0.8024, 0.4286], ["H", "1a", 0.4902, 0.8552, 0.2238], ["H", "1a", 0.5089, 0.2564, 0.4243], ["H", "1a", 0.4896, 0.5065, 0.5938], ["H", "1a", 0.5252, 0.5498, 0.247], ["H", "1a", 0.5637, 0.3877, 0.0781], ["H", "1a", 0.5693, 0.6083, 0.7408], ["H", "1a", 0.6049, 0.3088, 0.9156], ["H", "1a", 0.6003, 0.6518, 0.9869], ["H", "1a", 0.6479, 0.0524, 0.8703], ["H", "1a", 0.6895, 0.3929, 0.4746], ["H", "1a", 0.6887, 0.6928, 0.3147], ["H", "1a", 0.7196, 0.9584, 0.3491], ["H", "1a", 0.8262, 0.8534, 0.1095], ["H", "1a", 0.8371, 0.1639, 0.3736], ["H", "1a", 0.8796, 0.4333, 0.5744], ["H", "1a", 0.8939, 0.2257, 0.6996], ["H", "1a", 0.9144, 0.3808, 0.7676], ["O", "1a", 0.5374, 0.1787, 0.6558], ["O", "1a", 0.6205, 0.949, 0.927], ["N", "1a", 0.2627, 0.1137, 0.7472], ["F", "1a", 0.7823, 0.7523, 0.608], ["F", "1a", 0.8867, 0.9, 0.6778], ["F", "1a", 0.8908, 0.6493, 0.8275]], "relaxed_in": "r²SCAN+rVV10", "starting_structure": "a measured one from the Crystallography Open Database"}, "ground_state": {"method": "r²SCAN+rVV10", "program": "our DFT code", "energy_above_hull_meV_per_atom": 149, "magnetic_order": "none"}, "notes_on_the_results": {"notes": ["The basins leave out 4% of the cell, where the density is under 0.001 electrons per bohr³.", "The remaining notes are on the crystal's structure and ground state.", "Its volume ends 9% smaller than in the measured structure from which it began. The calculation leaves out thermal and zero-point expansion."]}, "run_times": {"this_property": ["Our DFT code, r²SCAN+rVV10 single point with Bader charges (66 atoms, 80 k-points): 60 s on 16 vCPUs (AMD EPYC)."]}}